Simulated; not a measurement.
{"formula": "NiCo2IrSe8", "space_group": "P2/m", "property": "band gap", "method": {"name": "HSE06, without phonons or spin–orbit coupling", "program": "dft", "known_error": "In our tests HSE06 left no gap in two magnets that are measured to have one of about 1 eV or more."}, "notes": ["The calculation keeps the crystal's symmetry, so it could miss a gap that needs orbitals or charges to order, or atoms to pair.", "The remaining notes are on the crystal's structure and ground state.", "Without a U, r²SCAN can turn an insulating sulfide or selenide with moments into a metal, as r²SCAN did GaV₄S₈ in our tests, though most such metals had no gap in HSE06 either.", "r²SCAN can give a metal moments that are too large, or that the real one lacks, and can choose the wrong order."], "values": {"band_gap_eV": 0.0}, "structure": {"cell": {"a": 4.923, "b": 7.447, "c": 5.991, "beta": 89.63}, "sites": [["Ni", "1a", 0, 0, 0], ["Co", "2l", 0.5, 0.2529, 0.5], ["Ir", "1b", 0, 0.5, 0], ["Se", "2m", 0.2024, 0, 0.6173], ["Se", "2n", 0.2062, 0.5, 0.6187], ["Se", "4o", 0.3003, 0.25, 0.125]], "relaxed_in": "r²SCAN", "starting_structure": "a calculated one from the Alexandria database"}, "ground_state": {"method": "r²SCAN", "program": "dft", "energy_above_hull_meV_per_atom": 15, "band_gap_eV": 0.0, "band_gap_with_spin_orbit_eV": 0.0, "magnetic_order": "ferrimagnetic"}, "notes_on_the_results": {"notes": ["It isn't counted as a half-metal in HSE06: the minority spin has a gap of 0.87 eV, but the Fermi level lies at or beyond its lower edge."]}, "run_times": {"this_property": ["HSE06 single point with band energies, 2 runs (12 atoms, 84 k-points, bands at 14 k-points, spin-polarised): 2.2 to 2.4 min each on 16 vCPUs (AMD EPYC).", "PBEsol+U single point, 6 runs (12 atoms, 12 k-points, spin-polarised): 11 to 12 s each on 4 vCPUs (AMD EPYC), summing to 67 s.", "PBEsol+U search for the lowest filling of the orbitals (12 atoms, 12 k-points, spin-polarised, light settings): 1.7 min on 4 vCPUs (AMD EPYC).", "Together these used 85 vCPU-minutes."]}}